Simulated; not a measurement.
{"property": "migration barrier, by several methods", "host": "Y2O3", "host_structure": "bixbyite", "defect": "interstitial K", "charge": 1, "unpaired_electrons": 0, "definition": "The highest point of the lowest path that was found on which the guest can travel without end in at least one direction, counted from the defect's lowest form (a form is a relaxed local minimum), at a fixed charge and spin. As for diffusion in equilibrium, the path needn't pass through that form, though a guest that starts there has to get out of it first. The guest may take a host atom's site while that atom stays beside it (within 3.3 Å for the lowest form, unless the path has a lower one, and about 4.7 Å on the way, or 0.3 Å more in the larger cell). It leaves out the energy to form the defect, and any trapping at others. That path is r²SCAN's, for travel in all three dimensions. Only this charge was tried. It needn't be the stable one at a given Fermi level.", "in_every_method": "The structures are r²SCAN's, in fixed supercells on the host's r²SCAN lattice, and the other methods' values are at those. A method shares the doubts of those that it builds on. There is no zero-point, thermal or spin–orbit term, and the two functionals have no added dispersion term. The values are for supercells with no spin polarisation, and a state with opposite moments on two parts of the defect can be lower. A charged cell has a uniform background, and no correction, which would nearly cancel in a barrier.", "check_against_measurements": "The only measured barriers of interstitials in oxides were of H, Li and He in TiO₂, SnO₂ and In₂O₃. The methods agreed far better with each other than with those. The search can miss a lower form or path, which no later method would mend, and a measured barrier can include trapping or be along a harder direction.", "methods": [{"method": "r²SCAN", "program": "dft", "how": "Plane-wave PAW DFT, on the host's r²SCAN lattice, with the supercell fixed and all atoms free. Forms were relaxed from many starts and joined by climbing-image elastic bands, in r²SCAN at 420 eV, in 80 sites with one mean-value k-point. The search then went on from its low forms and hops in 320 sites with the Γ point. In all it took 77 relaxations and 24 bands in r²SCAN. r²SCAN's barrier is from single points on the deciding structures, at 520 eV with one mean-value k-point. Those runs were made earlier, and aren't among the times below.", "known_error": "It missed 5 measured barriers in oxides by 0.42 eV on average (at worst 1.16 too low).", "barrier_eV": 1.57}, {"method": "HSE06", "program": "dft", "how": "r²SCAN's value, plus the change from r²SCAN to HSE06 in self-consistent single points, in 80 sites at 520 eV with one mean-value k-point.", "known_error": "It missed 5 measured barriers in oxides by 0.44 eV on average (at worst 1.17 too low).", "barrier_eV": 1.51}, {"method": "RPA+ on r²SCAN's orbitals", "program": "dft", "how": "r²SCAN's value, plus the change from r²SCAN to exact exchange with random-phase correlation and a local short-range correction, evaluated once on r²SCAN's orbitals. That is for the whole cell of 80 sites at 500 eV, without the cores' correlation, at the one k-point (½, ½, 0).", "known_error": "It missed 5 measured barriers in oxides by 0.47 eV on average (at worst 1.16 too low). Another k-point moved its change by up to 0.24 eV in a test with a small gap, and by 0.03 or less in four others.", "barrier_eV": 1.67, "each_run_with_its_scf": ["16.7 minutes on 32 vCPUs, with 18 GiB", "18.1 minutes on 32 vCPUs, with 19 GiB"]}, {"method": "RPA+ on HSE06's orbitals", "program": "dft", "how": "HSE06's value, plus the change from HSE06 to exact exchange with random-phase correlation and a local short-range correction, evaluated once on HSE06's orbitals. That is for the whole cell of 80 sites at 500 eV, without the cores' correlation, at the one k-point (½, ½, 0).", "known_error": "It missed 5 measured barriers in oxides by 0.47 eV on average (at worst 1.16 too low). Other k-points moved its change by up to 0.05 eV in five hops in Si and Ge.", "barrier_eV": 1.66, "each_run_with_its_scf": ["21.7 minutes on 32 vCPUs, with 22 GiB", "22.7 minutes on 32 vCPUs, with 22 GiB"]}, {"method": "CCSD(T) embedded in RPA+", "program": "dft", "how": "The value in RPA+ on HSE06's orbitals, plus the change when coupled cluster with singles, doubles and perturbative triples replaces it for 88 electrons on and around 1 K, 6 O and 4 Y, in the same cell and at the same k-point. It keeps about 8 to 11 virtual natural orbitals for each occupied one, with an MP2 correction for more. The rest of the crystal stays in RPA+.", "known_error": "It missed 5 measured barriers in oxides by 0.46 eV on average (at worst 1.13 too low). A larger region or more virtual orbitals moved it by up to 0.03 eV in five simple closed-shell hops.", "barrier_eV": 1.7, "each_run_with_its_scf_and_rpa": ["124.5 minutes on 60 vCPUs, with 61 GiB", "118.6 minutes on 60 vCPUs, with 61 GiB"]}], "warnings_in_those_runs": {"correlation_precision": "With these settings, the correlated method runs partly below double precision."}, "structures": {"about": "r²SCAN's places in the smaller cell, in Å, of the atoms near the change, at the minimum and then at the saddle, where like atoms are paired by nearness. The saddle needn't lie beside the minimum, so the arrows needn't show a single hop, and an atom's periodic image may be nearer to the guest than the place that is shown. A star marks CCSD(T)'s region.", "unit_cell_ang": [[10.609, 0.0, 0.0], [0.0, 10.609, 0.0], [0.0, 0.0, 10.609]], "supercell_ang": [[0.0, 10.609, 0.0], [10.609, 0.0, 0.0], [0.0, 0.0, -10.609]], "atoms": ["K* 0.00 0.00 0.00 → -0.79 -1.06 1.01", "O* -0.09 -2.46 0.01 → -0.33 -2.80 -0.28", "O* -2.45 -0.37 0.00 → -2.59 -0.40 -0.14", "O* 0.01 0.09 2.46 → 0.13 0.29 2.63", "O* 2.46 -0.01 -0.09 → 2.38 -0.06 0.01", "O* 0.00 2.45 0.37 → 0.01 2.39 0.37", "O* 0.37 0.00 -2.45 → 0.33 -0.04 -2.38", "Y* 1.58 -1.58 1.58 → 1.79 -1.44 1.65", "Y* -1.73 1.38 1.53 → -1.64 1.48 1.49", "Y* -1.38 -1.53 -1.73 → -1.33 -1.47 -1.82", "Y* 1.53 1.73 -1.38 → 1.38 1.58 -1.24", "O 0.35 -2.80 2.92 → 0.35 -2.72 2.83", "O -2.54 -2.87 2.43 → -2.51 -2.81 2.38", "Y -1.27 -1.38 3.70 → -1.23 -1.34 3.82", "O -2.89 0.02 2.90 → -2.80 0.03 2.84", "Y -0.93 -4.05 1.39 → -0.94 -4.16 1.37", "Y -3.92 -1.39 1.39 → -4.00 -1.35 1.38"]}, "run_times": ["r²SCAN single point, in the DFT code, 2 runs (81 atoms): 10 s each on 16 vCPUs (AMD EPYC, Intel Xeon).", "HSE06 single point, in the DFT code, 2 runs (81 atoms): 51 to 55 s each on 16 vCPUs (AMD EPYC).", "RPA+ single point on r²SCAN's orbitals, in the DFT code, 2 runs (81 atoms): 1,003 to 1,091 s each on 32 vCPUs (AMD EPYC).", "RPA+ single point on HSE06's orbitals, in the DFT code, 2 runs (81 atoms): 1,302 to 1,367 s each on 32 vCPUs (AMD EPYC).", "CCSD(T) within RPA+ single point on HSE06's orbitals, in the DFT code, 2 runs (81 atoms): 7,118 to 7,474 s each on 60 vCPUs (Intel Xeon)."]}